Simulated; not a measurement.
{"formula": "RbCoRhSe3", "space_group": "P2_1/m", "property": "band gap", "method": {"name": "HSE06, without phonons or spin–orbit coupling", "program": "dft", "known_error": "In our tests on 44 magnetic insulators of 3d metals, HSE06 missed the measured gap, mostly an edge of absorption, by 0.7 eV on average, and was usually too wide."}, "notes": ["Whether the gap is direct is judged in the zone of the magnetic cell, which is twice as large as the crystal's primitive cell and folds its bands.", "HSE06 can open a false gap in a magnetic chalcogenide, pnictide or intermetallic compound of V, Cr, Fe, Co or Ni that is really a metal, or make a real gap far too wide: in one of our tests three times the measured one.", "The remaining notes are on the crystal's structure and ground state.", "r²SCAN's large moments can open a gap in a chalcogenide or pnictide of Fe, Co or Ni that is really a metal, as FeSe is, though a real gap may also be over twice as wide.", "r²SCAN can choose the wrong magnetic order, or give one to a crystal that really has none."], "caution": "The crystal's structure or ground state is in some doubt; see the notes after the results.", "structure": {"cell": {"a": 8.679, "b": 3.802, "c": 9.746, "beta": 115.28}, "sites": [["Rb", "2e", 0.2341, 0.25, 0.255], ["Co", "2e", 0.0826, 0.25, 0.5983], ["Rh", "2e", 0.6729, 0.25, 0.1526], ["Se", "2e", 0.1327, 0.25, 0.8561], ["Se", "2e", 0.525, 0.25, 0.8723], ["Se", "2e", 0.7718, 0.25, 0.4436]], "relaxed_in": "r²SCAN", "starting_structure": "a calculated one from the Alexandria database"}, "values": {"band_gap_eV": 1.77, "gap_type": "indirect", "least_direct_gap_eV": 1.96}, "ground_state": {"method": "r²SCAN", "program": "dft", "energy_above_hull_meV_per_atom": 5, "band_gap_eV": 0.66, "magnetic_order": "antiferromagnetic"}, "notes_on_the_results": {"notes": ["The remaining notes are on the crystal's structure and ground state.", "In its magnetic order, a distortion strains the crystal by up to 1.2% and shifts atoms by up to 0.08 Å, which is averaged out in the structure that is given."]}, "run_times": {"this_property": ["HSE06 single point with band energies (24 atoms, 18 k-points, bands at 7 k-points, spin-polarised): 3.2 min on 32 vCPUs (Intel Xeon)."]}}